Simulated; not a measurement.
{"formula": "Cu2CoSiO5", "space_group": "C2/m", "property": "magnetic ordering temperature, exchange couplings and magnons", "method": {"name": "r²SCAN+U (U = 2.3 eV on Co) fit to collinear orders' energies, with a classical Monte Carlo", "program": "The DFT code and UppASD 6.0.2", "known_error": "On oxides and fluorides with a U it was mostly too low, and came within a quarter of the measured ordering temperature for 7 of 9 in our first test but only 1 of 11 in a second, where it gave 0.1 to 2 times the measured one, and it was far too high for a ferromagnetic iodide."}, "notes": ["These values belong to the calculated collinear order, which may well not be the real one, and another order would have others.", "The couplings are from the energies of collinear orders, with the relaxed crystal held. 77 runs were made, in cells of up to 36 atoms. The k-meshes have 24 to 48 points. The order's distortion, which is averaged out of the structure, is left out of these runs too. It lowers the calculated order, so the model can understate that order's stability and its ordering temperature.", "This fit gave KCuF₃ five times its measured temperature, so with spins on Cu its temperatures may be far too high.", "The model leaves out anisotropy, which can hold a collinear order against a small gain.", "The Curie–Weiss temperature is much rougher than an ordering temperature, and can have the wrong sign where couplings compete.", "A coupling's neighbours are the number of such pairs that an atom of its first site has, on average.", "With a U the couplings and magnons may still be too strong. Classical spins order too low, which can hide that in the temperature.", "An element's sites are numbered as they come in the structure.", "The remaining notes are on the crystal's structure and ground state.", "r²SCAN binds monovalent Cu in oxides too weakly against divalent Cu and the metal, by about 0.1 eV for each Cu atom in our test against measurement. So it makes Cu₂O unstable against CuO and Cu, though the real one is stable.", "r²SCAN+U can choose the wrong magnetic order, or give one to a crystal that really has none."], "caution": "The crystal's structure or ground state is in some doubt; see the notes after the results.", "values": {"neel_temperature_K": null, "mean_field_temperature_K": null, "curie_weiss_temperature_K": -24, "model_keeps_the_order": false, "magnon_bandwidth_meV": null, "mean_spins_with_what_they_induce_μB": {"Cu1": 1.0, "Cu2": 1.0, "Co": 3.0}, "chief_couplings": [{"pair": "Cu2–Cu2", "distance_Å": 2.83, "neighbours": 1, "spins": "parallel", "J_meV": 7.7}, {"pair": "Cu2–Cu2", "distance_Å": 5.24, "neighbours": 2, "spins": "opposed", "J_meV": -1.61}, {"pair": "Cu2–Cu2", "distance_Å": 5.67, "neighbours": 4, "spins": "parallel", "J_meV": -0.18}, {"pair": "Cu2–Cu2", "distance_Å": 5.87, "neighbours": 2, "spins": "parallel", "J_meV": -2.1}, {"pair": "Cu2–Cu2", "distance_Å": 6.04, "neighbours": 1, "spins": "opposed", "J_meV": -0.58}, {"pair": "Cu1–Cu2", "distance_Å": 2.94, "neighbours": 2, "spins": "half opposed", "J_meV": 0.91}, {"pair": "Cu1–Cu2", "distance_Å": 3.38, "neighbours": 2, "spins": "half opposed", "J_meV": -5.15}, {"pair": "Cu1–Cu2", "distance_Å": 5.57, "neighbours": 2, "spins": "half opposed", "J_meV": -0.22}, {"pair": "Cu1–Cu2", "distance_Å": 6.02, "neighbours": 2, "spins": "half opposed", "J_meV": -0.69}, {"pair": "Co–Co", "distance_Å": 2.95, "neighbours": 1, "spins": "opposed", "J_meV": 5.37}, {"pair": "Co–Co", "distance_Å": 3.31, "neighbours": 1, "spins": "opposed", "J_meV": -1.81}, {"pair": "Co–Co", "distance_Å": 5.67, "neighbours": 4, "spins": "parallel", "J_meV": -0.51}, {"pair": "Co–Co", "distance_Å": 7.02, "neighbours": 2, "spins": "parallel", "J_meV": -0.43}, {"pair": "Cu1–Cu1", "distance_Å": 3.13, "neighbours": 2, "spins": "opposed", "J_meV": -2.89}, {"pair": "Cu1–Cu1", "distance_Å": 4.73, "neighbours": 2, "spins": "opposed", "J_meV": -0.83}, {"pair": "Cu1–Cu1", "distance_Å": 7.01, "neighbours": 2, "spins": "parallel", "J_meV": 0.38}, {"pair": "Cu2–Co", "distance_Å": 3.45, "neighbours": 2, "spins": "half opposed", "J_meV": -1.45}, {"pair": "Cu2–Co", "distance_Å": 3.61, "neighbours": 2, "spins": "half opposed", "J_meV": 0.5}, {"pair": "Cu1–Co", "distance_Å": 3.51, "neighbours": 2, "spins": "opposed", "J_meV": -1.5}, {"pair": "Cu1–Co", "distance_Å": 4.76, "neighbours": 2, "spins": "parallel", "J_meV": -0.4}, {"pair": "Cu1–Co", "distance_Å": 6.27, "neighbours": 2, "spins": "opposed", "J_meV": -0.6}, {"pair": "Cu1–Co", "distance_Å": 6.36, "neighbours": 2, "spins": "opposed", "J_meV": -0.28}]}, "structure": {"cell": {"a": 9.453, "b": 6.26, "c": 7.899, "beta": 118.43}, "sites": [["Cu", "4e", 0.25, 0.25, 0], ["Cu", "4i", 0.1109, 0, 0.199], ["Co", "4h", 0, 0.2647, 0.5], ["Si", "4i", 0.2724, 0, 0.651], ["O", "4i", 0.1082, 0, 0.4378], ["O", "4i", 0.1272, 0, 0.9681], ["O", "4i", 0.4346, 0, 0.6312], ["O", "8j", 0.2464, 0.218, 0.7482]], "relaxed_in": "r²SCAN+U (U = 2.3 eV on Co)", "starting_structure": "a calculated one from the Open Quantum Materials Database"}, "ground_state": {"method": "r²SCAN+U", "program": "dft", "energy_above_hull_meV_per_atom": 37, "magnetic_order": "antiferromagnetic"}, "notes_on_the_results": {"notes": ["They are fitted to E = −Σ J e·e over pairs of unit vectors, so a positive J favours parallel spins. There are 42 couplings, out to 7.5 Å, which take in those of longer bonds. Of the couplings, 20 are too small to tell from none, and taken as none. The fit has no separate term for 6 bonds within that reach. The fit misses the energies by 0.23 meV per spin, where those energies span 14 meV per spin. So large a misfit could hide weak couplings that matter, so the results are rough. One of the orders lies 3.3 meV per spin below the calculated order.", "All of one atom's couplings add up to: Cu1 +12.2, Cu2 +6.58, Co −2.48 meV. In such a sum each counts as positive where it favours this order. In the model, parallel spins lie 9.8 meV per spin above this order, with the structure held.", "Cooled in UppASD, the model ends in a spiral or canted state, 3.7 meV per spin below this order. That gain is 57.9% of the cooled state's energy. In that state the Cu1–Cu2 pairs at 3.38 Å that are opposed in this order have a mean cosine of 0.00, and the Cu1–Cu2 pairs at 3.38 Å that are parallel in this order have a mean cosine of 0.00.", "In a classical Monte Carlo (UppASD) the cooled state orders at 29 K, against 65 K in mean field. Since that state isn't the collinear order that was calculated, neither of its temperatures is given as a value.", "With the same couplings, quantum spins that all had one S would have mean-field and Curie–Weiss temperatures (S + 1)/S times as large as these classical ones. But the model's moments differ in size, and if the real spins do too, no such factor holds.", "The remaining notes are on the crystal's structure and ground state.", "In its magnetic order, a distortion shifts atoms by up to 0.04 Å, which is averaged out in the structure that is given.", "The crystal has moments on Cu, which has no U, and in our tests on such compounds the gap in r²SCAN+U was typically a third of HSE06's."]}, "run_times": {"this_property": ["r²SCAN+U single point, 72 runs (spin-polarised): from 15 s to 54 s (both of those: 36 atoms, 30 k-points) on 16 vCPUs (AMD EPYC), summing to 36 min.", "r²SCAN+U single point, 5 runs (18 atoms, 48 k-points, spin-polarised): 24 to 49 s each on 4 vCPUs (AMD EPYC), summing to 2.5 min.", "UppASD, classical Heisenberg Monte Carlo temperature scan with the model's ground state (12 spins and 128 couplings per cell, supercells of some thousands of spins): 71 s on 16 vCPUs (AMD EPYC).", "Together these used 10 vCPU-hours."]}}